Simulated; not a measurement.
{"formula": "Ba4LaO5", "space_group": "I4", "property": "surface energy and work function", "of": {"face": "(1 1 0)", "termination": "Ba, with O at 0.23 Å beneath it as cut"}, "method": {"name": "r²SCAN on a slab", "program": "dft", "known_error": "In our r²SCAN tests, work functions were 0.2 eV too low on average and up to 0.7 (37 faces of 16 crystals), and five elements' mean surface energies within 21% of measurement; compounds' are untested."}, "notes": ["The surface stress is rough: in our test on one face of a metal, it went from 0.8 to 1.9 N/m with the mesh and the thickness.", "The cut breaks 18.0 Ba–O (2.72 to 2.98 Å) bonds per nm², for the two new faces together.", "The slab is bare and stoichiometric. A learned potential (PET-OMat) chose its cut and starting positions, from which r²SCAN relaxed it. A reconstruction may have been missed, and no other thickness was tried."], "caution": "Some of these results are doubtful; see the notes after them.", "structure": {"cell": {"a": 8.622, "c": 5.458}, "sites": [["Ba", "8c", 0.1005, 0.3004, 0], ["La", "2a", 0, 0, 0.4885], ["O", "2a", 0, 0, 0.0305], ["O", "8c", 0.0921, 0.2715, 0.4995]], "relaxed_in": "r²SCAN", "starting_structure": "a calculated one from the Alexandria database", "slab": {"atoms": 30, "thickness_A": 18.3, "surface_cell": {"a": 5.46, "b": 6.68, "gamma": 65.9}}}, "values": {"surface_energy_J_per_m2": 0.53, "work_function_eV": 2.49, "tensile_surface_stress_averaged_over_directions_N_per_m": 1.0, "outer_atoms_move_out_from_slab_middle_A": {"Ba": 0.03}}, "ground_state": {"method": "r²SCAN", "program": "dft", "energy_above_hull_meV_per_atom": 28, "magnetic_order": "none"}, "notes_on_the_results": {"notes": ["Those differ slightly, which adds to the error of any difference between the runs, and can by itself fail a check."]}, "run_times": {"this_property": ["The learned potential PET-OMat, first guess at the structure, which DFT may not use (10 atoms): 12 s on 4 vCPUs (AMD EPYC).", "The learned potential PET-OMat, screening and relaxations of candidate slabs, 3 runs (at most 112 atoms): from 39 s (1 face) to 5.0 min (14 faces) on 16 vCPUs (AMD EPYC), summing to 6.6 min.", "r²SCAN relaxation in a fixed cell, 3 runs (cell with vacuum): from 94 s (30 atoms, 49 k-points, 6 steps) to 2.6 min (60 atoms, 18 k-points, 7 steps) on 16 vCPUs (AMD EPYC), summing to 5.8 min.", "r²SCAN single point, 3 runs (cell with vacuum): from 99 s (30 atoms, 100 k-points) to 2.2 min (30 atoms, 81 k-points) on 16 vCPUs (AMD EPYC), summing to 5.9 min.", "r²SCAN single point, 2 runs (10 atoms): 88 s (1,215 k-points) and 90 s (960 k-points) on 4 vCPUs (AMD EPYC 9R45).", "r²SCAN single point, 3 runs: from 44 s (10 atoms, 1,100 k-points) to 3.0 min (60 atoms, 45 k-points, cell with vacuum) on 16 vCPUs (AMD EPYC), summing to 5.1 min.", "r²SCAN relaxation in a fixed cell (30 atoms, 36 k-points, cell with vacuum, 8 steps): 37 s on one H100 GPU.", "Together these used 6.5 vCPU-hours and 37 s of an H100.", "These runs were for 4 cuts of its faces together."]}}